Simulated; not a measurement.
{"formula": "Ta3NbFe8", "space_group": "R3m", "property": "orbital make-up of the electronic states", "method": {"name": "r²SCAN, with Löwdin's projections of the states", "program": "our DFT code", "known_error": "In our tests on 61 crystals, our DFT code and VASP agreed within 0.05 eV on a centre and 1 point on a share nine times in ten, but another choice of orbitals often changes a share by 10 to 60% of itself, and typically moves a centre by 0.1 eV, or by 0.3 for an early metal's d and 0.7 for a metal's p."}, "notes": ["Our DFT code projects the states on free atoms' orbitals, made orthogonal by Löwdin's method, and our own script averages over energy, so counts and shares are approximate.", "A shell's centre is the mean energy of the middle 80% of its filled states, over all its element's atoms, and its marks are the means around their 10% and 90% points. Its count includes its share of the bonds, so a formally empty shell has one too.", "Energies are from the Fermi level, and states are counted down to −12 eV, or −17 for Ta 5d and Nb 4d. A shell may have gaps between its marks, so its centre is a mean and needn't be a level. Weight in a distant band can pull a mark far out, and the centre too.", "Densities of states are of both spins, and are converged to about 5%, except beside narrow peaks and in dips. Those at the Fermi level are averaged over about 0.1 eV, so beside a steep edge they take in its tail.", "The rest of the states lies in shells that aren't named, such as most elements' outer s, or in no orbital, as between the atoms. Most metals' empty p shells aren't projected on, so their neighbours' counts and shares take in part of that weight.", "These states are calculated without spin–orbit coupling, which would split Ta 5d.", "The remaining notes are on the crystal's structure and ground state.", "r²SCAN puts the magnetic metals Cr, Fe and Co too low in energy beside many of their compounds, so one that has been made can seem unstable, most of all where that element is among its competing phases.", "r²SCAN can give a metal moments that are too large, or that the real one lacks, and can choose the wrong order."], "values": {"filled_shells": {"Ta 5d": {"electrons_per_atom": 4.1, "centre_eV": -2.56, "lower_mark_eV": -4.9, "upper_mark_eV": -0.5}, "Nb 4d": {"electrons_per_atom": 4.4, "centre_eV": -2.35, "lower_mark_eV": -4.8, "upper_mark_eV": -0.3}, "Fe 3d": {"electrons_per_atom": 6.7, "centre_eV": -2.73, "lower_mark_eV": -4.6, "upper_mark_eV": -1.1}}, "states_at_the_fermi_level_per_eV_per_atom": 0.99, "mean_states_per_eV_per_atom_in_ranges_from_the_fermi_level": {"−1.5 to 0 eV": 0.95, "−0.3 to 0 eV": 0.92, "0 to 0.3 eV": 0.98, "0 to 1.5 eV": 1.0}, "shares_at_the_fermi_level_percent": {"Fe 3d": 41, "Ta 5d": 36, "Nb 4d": 15, "the rest": 8}, "states_at_the_fermi_level_per_eV_per_atom_of_its_element": {"Ta 5d": 1.44, "Nb 4d": 1.79, "Fe 3d": 0.61}}, "structure": {"cell": {"a": 4.854, "c": 23.778}, "sites": [["Ta", "3a", 0, 0, 0], ["Ta", "3a", 0, 0, 0.1254], ["Ta", "3a", 0, 0, 0.501], ["Nb", "3a", 0, 0, 0.6255], ["Fe", "3a", 0, 0, 0.3129], ["Fe", "3a", 0, 0, 0.813], ["Fe", "9b", 0.1665, 0.8335, 0.3967], ["Fe", "9b", 0.1669, 0.8331, 0.896]], "relaxed_in": "r²SCAN", "starting_structure": "a guess, made by putting other elements into another crystal's structure, and relaxing or resizing it with learned potentials"}, "ground_state": {"method": "r²SCAN", "program": "our DFT code", "energy_above_hull_meV_per_atom": 4, "magnetic_order": "ferromagnetic"}, "notes_on_the_results": {"notes": ["Within 1.5 eV of the Fermi level the density of states, per eV and atom and averaged over about 0.1 eV, is highest (1.82) at −1.45 eV. Within 1.5 eV of the Fermi level it is lowest (0.33) at −0.65 eV."]}, "run_times": {"this_property": ["Our DFT code, r²SCAN single point with density of states (12 atoms, 9×9×9 k-mesh, 16×16×16 k-mesh for the density of states, spin-polarised): 3.6 min on 16 vCPUs (AMD EPYC)."]}}